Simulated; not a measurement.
{"molecule": "La(OH)(OEt)2", "what": "How diethoxo(hydroxo)lanthanum ionises, takes up an electron and breaks into ions, in the gas", "formula": "C4H11LaO3", "ligands": {"OH": "hydroxo", "OEt": "ethoxo"}, "about": "Each species is calculated as one molecule in vacuum, in its lowest form found. Molecules are chosen to fill series, and some have never been made.", "series": ["The ions of M(OH)(OEt)2, in the gas", "The ions of La(OEt)2X, in the gas", "The ions of La(OH)X2, in the gas", "The ions of La(OH)₃₋ₙ(OEt)ₙ, in the gas", "Ions by the loss of OH from M(OH)(OEt)2, in the gas", "Ions by the loss of X from La(OEt)2X, in the gas", "Ions by the loss of OH from La(OH)X2, in the gas", "Ions by the loss of OEt from M(OH)(OEt)2, in the gas", "Ions by the loss of OEt from La(OEt)2X, in the gas", "Ions by the loss of X from La(OH)X2, in the gas"], "method": {"program": "PySCF 2.15.1, with density fitting. Our own code converges most of its orbitals, by direct minimisation, moves the atoms, and does some of its sums in a faster order.", "structures": "Relaxed in ωB97X-D3(BJ) and def2-TZVP (def2-SVP on C and H past 12 atoms), with core potentials beyond Kr, and with diffuse s and p functions for an anion. Differences of its forces gave the harmonic vibrations. Hirshfeld's charges and spins rest on spherical, spin-restricted Hartree–Fock atoms in their ground configurations, with fractional fillings.", "search": "A neutral's shapes, conformers and spins were searched with the learned potential OrbMol-v2, and then with DFT. Each ion was relaxed in its likely spins, first in def2-SVP, from the neutral's structure, from forms that the potential proposed and, with up to 8 atoms, from stretched and bent ones. It's the lowest form that any start reached, even if its bonds changed. Other isomers weren't searched for, and may lie lower.", "energies": "Differences of single points on those structures, with all electrons and scalar relativity (X2C), in x2c-TZVPPall with diffuse s, p and d functions (on H, x2c-TZVPall with a diffuse s). Each electronic state is the lowest found in ωB97X-D3(BJ), and the other methods start from it. Open shells are unrestricted, and so is a singlet where that was found to lower it. The main method is ωB97M-V, whose VV10 term is added after convergence, and B2GP-PLYP is a double hybrid. Each species has the spin that is lowest in ωB97M-V, unless all three other functionals put another lower. PBE0, and r²SCAN more so, tend to spread a hole or an extra electron too widely, which makes such ions too stable. An anion counts only if it holds its electron, in ωB97M-V and at its own structure, since the energy of one that doesn't depends on the basis.", "CCSD(T)": "On BHandHLYP's determinant of the same state, in x2c-QZVPPall with diffuse s to f functions (on H, x2c-TZVPPall with diffuse s and p). The empty orbitals are cut to the natural ones with fillings over about 10⁻⁴, and MP2 adds the rest. The valence is correlated, with the outer core of groups 1 to 12 and the filled d shell of groups 13 and 14. It isn't extrapolated to a complete basis.", "shared_terms": "Every method's value includes the same spin–orbit shift, from two-component X2C with Boettger's screening, in a split-valence basis, with 30% exact and 70% non-collinear Slater exchange, whose spin part is scaled where a transition metal's spin would otherwise change. In tests that scaling itself lowered a state by up to 0.14 eV (2% of an ionisation energy), and which states had it isn't recorded. The shift can also miss much of a degenerate level's lowering, which matters most in small radicals of heavy metals. Adiabatic values and thresholds are for 0 K, with the same unscaled zero-point energies. Vertical ones have none. An affinity is positive where the anion lies below the neutral.", "neutrals_whose_search_was_refined_in_PBE0-D3(BJ)_in_dft": ["La(OH)(OEt)2", "La(OEt)2", "OH", "OEt"]}, "checks_against_measurements": ["On 24 measured vertical ionisation energies of transition metals' compounds (d⁰ and d¹⁰ halides and oxides, metallocenes and two carbonyls), ωB97M-V is off by a mean of 0.22 eV (2.3%), which passes the limit of 5% that was set beforehand, as do its trends. It had no case like this one, so this counts as unchecked.", "On 23 measured adiabatic ionisation energies of transition metals' compounds (small oxides, carbonyls, Cp compounds and three monofluorides), ωB97M-V is off by a mean of 0.22 eV (2.9%), which passes the limit of 5% that was set beforehand, as do its trends. It had no case like this one, so this counts as unchecked.", "On 36 measured adiabatic electron affinities of transition metals' compounds (mostly oxides and carbonyls, with only two halides), ωB97M-V is off by a mean of 0.20 eV (9.8%), which passes the limit of 12% that was set beforehand, as do its trends. It had no case like this one, so this counts as unchecked.", "On 14 measured vertical detachment energies (two thirds of them of metal halides' closed-shell anions), ωB97M-V is off by a mean of 0.13 eV (2.7%), but that is too few to judge. It gave no value for 1 more. Its mean signed error is -2.0%, and its largest is 0.22 eV. Its differences between related molecules are 17% off, and 5 of the 5 that are clearly not zero have the right sign. The other methods' mean errors are PBE0-D3(BJ) 11.1% on 14, r²SCAN-D4 15.0% on 14, B2GP-PLYP-D3(BJ) 5.4% on 14, CCSD(T) 1.2% on 14.", "On 16 measured thresholds of dissociative ionisation (of halomethanes, three hydrides and three carbonyls), ωB97M-V is off by a mean of 0.25 eV (2.1%), which passes the limit of 3% that was set beforehand, as do its trends. It had no case like this one, so this counts as unchecked.", "Vertical affinities and the other thresholds have no check of their own."], "check_of_the_search": "120 of these molecules, of up to 25 atoms, were drawn at random and calculated again from other starts, with twice the search. Of 63 main-group ones, 59 kept their ionisation energies and adiabatic affinity within 0.05 eV (about 0.5% of an ionisation energy), and in 1 a value changed by over 0.2 eV or only one search found the ion. Of 57 with a transition metal, 54 kept their ionisation energies and adiabatic affinity within 0.05 eV (about 0.5% of an ionisation energy), and in none a value changed by over 0.2 eV or only one search found the ion.", "check_in_a_second_code": "Psi4 1.11 repeated ωB97M-V's single points for 56 small molecules drawn at random, from its own first guess and with no search for the electronic state. Of 99 adiabatic ionisation energies and affinities, 88 agree within 0.02 eV (about 0.2% of an ionisation energy, or 1% of an affinity), and 9 differ by over 0.1 eV. In 8 of those Psi4's total energies are the higher, as they would be if it stopped in a higher state. The median difference is 0.3 meV. ", "doubts": ["Some of these results are doubtful; see the notes after them."], "ionisation": {"vertical_ionisation_energy": {"eV": {"ωB97M-V": 9.12, "PBE0-D3(BJ)": 8.62, "r²SCAN-D4": 8.23, "B2GP-PLYP-D3(BJ)": 9.22, "CCSD(T)": 9.28}, "agreement": "They agree on its sign, and span 1.05 eV (12% of ωB97M-V's).", "of_which_eV": {"spin–orbit": 0.0}}, "adiabatic_ionisation_energy": {"eV": {"ωB97M-V": 8.18, "PBE0-D3(BJ)": 8.03, "r²SCAN-D4": 7.92, "B2GP-PLYP-D3(BJ)": 8.27, "CCSD(T)": 8.34}, "agreement": "They agree on its sign, and span 0.42 eV (5% of ωB97M-V's).", "of_which_eV": {"zero-point": -0.05, "spin–orbit": 0.02}}, "the_ion's_relaxation_from_the_neutral's_structure_in_ωB97M-V_eV": -0.91, "the_orbital_that_is_emptied_in_ωB97M-V": {"percent_on": {"O 2p": 72, "H 1s": 14, "C 2p": 8}, "rms_radius_Å": 1.5, "without_that_electron_it_is_a": "doublet"}}, "attachment": {"vertical_electron_affinity": {"eV": {"ωB97M-V": 0.21, "PBE0-D3(BJ)": 0.39, "r²SCAN-D4": 0.38, "B2GP-PLYP-D3(BJ)": 0.31, "CCSD(T)": 0.36}, "agreement": "They agree on its sign, and span 0.18 eV (86% of ωB97M-V's).", "of_which_eV": {"spin–orbit": 0.0}}, "adiabatic_electron_affinity": {"eV": {"ωB97M-V": 0.3, "PBE0-D3(BJ)": 0.45, "r²SCAN-D4": 0.46, "B2GP-PLYP-D3(BJ)": 0.41, "CCSD(T)": 0.45}, "agreement": "They agree on its sign, and span 0.16 eV (53% of ωB97M-V's).", "of_which_eV": {"zero-point": 0.05, "spin–orbit": 0.0}}, "anion's_vertical_detachment_energy": {"eV": {"ωB97M-V": 0.43, "PBE0-D3(BJ)": 0.6, "r²SCAN-D4": 0.57, "B2GP-PLYP-D3(BJ)": 0.54, "CCSD(T)": 0.58}, "agreement": "They agree on its sign, and span 0.17 eV (40% of ωB97M-V's).", "of_which_eV": {"spin–orbit": 0.0}}, "the_ion's_relaxation_from_the_neutral's_structure_in_ωB97M-V_eV": -0.04, "the_extra_electron's_orbital_in_the_relaxed_anion_in_ωB97M-V": {"percent_on": {"La 6s": 46, "La 5d": 16, "beyond the free atoms' filled and partly filled shells": 36}, "rms_radius_Å": 3.4, "without_that_electron_it_is_a": "singlet"}}, "breaking": {"a_threshold_is": "The least energy that an electron has to bring, for two parts at rest in their lowest forms. An ion can appear later than that, since no barrier or rate of breaking is calculated, and attachment happens only at the molecule's resonances, which aren't calculated either. A negative threshold means that the step gives out energy. To break a bond into neutrals or an ion pair, an electron usually has to excite the molecule first, which can take several eV more than the energy given. Only the breaks that are listed were calculated, and another, such as one within a ligand or the loss of H2 or HX, may need less.", "breaks": [{"parts": [{"species": "La(OEt)2", "name": "diethoxolanthanum", "spins": {"La(OEt)2": "doublet", "La(OEt)2⁺": "singlet", "La(OEt)2⁻": "singlet"}, "in_ωB97M-V_eV": {"adiabatic ionisation energy": 4.67, "adiabatic electron affinity": 0.63}}, {"species": "OH", "name": "hydroxyl radical", "spins": {"OH": "doublet", "OH⁺": "triplet", "OH⁻": "singlet"}, "in_ωB97M-V_eV": {"adiabatic ionisation energy": 12.98, "adiabatic electron affinity": 1.7}}], "thresholds": [{"bond dissociation energy at 0 K": "La(OH)(OEt)2 → La(OEt)2 + OH", "eV": {"ωB97M-V": 5.22, "PBE0-D3(BJ)": 4.95, "r²SCAN-D4": 4.97, "B2GP-PLYP-D3(BJ)": 5.09, "CCSD(T)": 5.14}, "agreement": "They agree on its sign, and span 0.27 eV (5% of ωB97M-V's).", "of_which_eV": {"zero-point": -0.09, "spin–orbit": 0.02}}, {"dissociative ionisation": "e⁻ + La(OH)(OEt)2 → La(OEt)2⁺ + OH + 2 e⁻", "eV": {"ωB97M-V": 9.89, "PBE0-D3(BJ)": 9.71, "r²SCAN-D4": 9.7, "B2GP-PLYP-D3(BJ)": 9.84, "CCSD(T)": 9.88}, "agreement": "They agree on its sign, and span 0.19 eV (2% of ωB97M-V's).", "of_which_eV": {"zero-point": -0.06, "spin–orbit": 0.01}, "dissociation_energy_of_La(OH)(OEt)2⁺_into_these_in_ωB97M-V_eV": 1.71}, {"dissociative ionisation": "e⁻ + La(OH)(OEt)2 → La(OEt)2 + OH⁺ + 2 e⁻", "eV": {"ωB97M-V": 18.2, "PBE0-D3(BJ)": 17.9, "r²SCAN-D4": 17.96, "B2GP-PLYP-D3(BJ)": 18.02, "CCSD(T)": 18.06}, "agreement": "They agree on its sign, and span 0.30 eV (2% of ωB97M-V's).", "of_which_eV": {"zero-point": -0.13, "spin–orbit": 0.02}, "dissociation_energy_of_La(OH)(OEt)2⁺_into_these_in_ωB97M-V_eV": 10.02}, {"dissociative attachment": "e⁻ + La(OH)(OEt)2 → La(OEt)2⁻ + OH", "eV": {"ωB97M-V": 4.6, "PBE0-D3(BJ)": 4.4, "r²SCAN-D4": 4.52, "B2GP-PLYP-D3(BJ)": 4.48, "CCSD(T)": 4.34}, "agreement": "They agree on its sign, and span 0.26 eV (6% of ωB97M-V's).", "of_which_eV": {"zero-point": -0.12, "spin–orbit": 0.03}, "dissociation_energy_of_La(OH)(OEt)2⁻_into_these_in_ωB97M-V_eV": 4.89}, {"dissociative attachment": "e⁻ + La(OH)(OEt)2 → La(OEt)2 + OH⁻", "eV": {"ωB97M-V": 3.52, "PBE0-D3(BJ)": 3.37, "r²SCAN-D4": 3.35, "B2GP-PLYP-D3(BJ)": 3.35, "CCSD(T)": 3.36}, "agreement": "They agree on its sign, and span 0.17 eV (5% of ωB97M-V's).", "of_which_eV": {"zero-point": -0.09, "spin–orbit": 0.02}, "dissociation_energy_of_La(OH)(OEt)2⁻_into_these_in_ωB97M-V_eV": 3.82}, {"ion pair": "e⁻ + La(OH)(OEt)2 → La(OEt)2⁺ + OH⁻ + e⁻", "eV": {"ωB97M-V": 8.19, "PBE0-D3(BJ)": 8.13, "r²SCAN-D4": 8.09, "B2GP-PLYP-D3(BJ)": 8.11, "CCSD(T)": 8.1}, "agreement": "They agree on its sign, and span 0.10 eV (1% of ωB97M-V's).", "of_which_eV": {"zero-point": -0.06, "spin–orbit": 0.01}}]}, {"parts": [{"species": "La(OH)(OEt)", "name": "ethoxo(hydroxo)lanthanum", "spins": {"La(OH)(OEt)": "doublet", "La(OH)(OEt)⁺": "singlet", "La(OH)(OEt)⁻": "singlet"}, "in_ωB97M-V_eV": {"adiabatic ionisation energy": 4.76, "adiabatic electron affinity": 0.59}}, {"species": "OEt", "name": "ethoxyl radical", "spins": {"OEt": "doublet", "OEt⁺": "singlet", "OEt⁻": "singlet"}, "in_ωB97M-V_eV": {"adiabatic ionisation energy, to OEt⁺ (rearranged)": 6.28, "adiabatic electron affinity": 1.55}, "notes": ["OEt⁺ has 1 stretched or broken C–H bond (1.89 Å) and 1 new O–H contact at a bonding distance (0.98 Å).", "In the search's def2-SVP, the lowest form with the neutral's bonds is a triplet 3.9 eV higher, which may not be a minimum."]}], "thresholds": [{"bond dissociation energy at 0 K": "La(OH)(OEt)2 → La(OH)(OEt) + OEt", "eV": {"ωB97M-V": 4.65, "PBE0-D3(BJ)": 4.38, "r²SCAN-D4": 4.36, "B2GP-PLYP-D3(BJ)": 4.61, "CCSD(T)": 4.68}, "agreement": "They agree on its sign, and span 0.32 eV (7% of ωB97M-V's).", "of_which_eV": {"zero-point": -0.13, "spin–orbit": 0.0}}, {"dissociative ionisation": "e⁻ + La(OH)(OEt)2 → La(OH)(OEt)⁺ + OEt + 2 e⁻", "eV": {"ωB97M-V": 9.41, "PBE0-D3(BJ)": 9.24, "r²SCAN-D4": 9.19, "B2GP-PLYP-D3(BJ)": 9.48, "CCSD(T)": 9.53}, "agreement": "They agree on its sign, and span 0.34 eV (4% of ωB97M-V's).", "of_which_eV": {"zero-point": -0.1, "spin–orbit": 0.01}, "dissociation_energy_of_La(OH)(OEt)2⁺_into_these_in_ωB97M-V_eV": 1.22}, {"dissociative ionisation": "e⁻ + La(OH)(OEt)2 → La(OH)(OEt) + OEt⁺ (rearranged) + 2 e⁻", "eV": {"ωB97M-V": 10.93, "PBE0-D3(BJ)": 10.78, "r²SCAN-D4": 10.8, "B2GP-PLYP-D3(BJ)": 10.9, "CCSD(T)": 10.99}, "agreement": "They agree on its sign, and span 0.21 eV (2% of ωB97M-V's).", "of_which_eV": {"zero-point": -0.01, "spin–orbit": 0.0}, "dissociation_energy_of_La(OH)(OEt)2⁺_into_these_in_ωB97M-V_eV": 2.74}, {"dissociative attachment": "e⁻ + La(OH)(OEt)2 → La(OH)(OEt)⁻ + OEt", "eV": {"ωB97M-V": 4.05, "PBE0-D3(BJ)": 3.86, "r²SCAN-D4": 3.95, "B2GP-PLYP-D3(BJ)": 4.03, "CCSD(T)": 3.91}, "agreement": "They agree on its sign, and span 0.19 eV (5% of ωB97M-V's).", "of_which_eV": {"zero-point": -0.16, "spin–orbit": 0.02}, "dissociation_energy_of_La(OH)(OEt)2⁻_into_these_in_ωB97M-V_eV": 4.35}, {"dissociative attachment": "e⁻ + La(OH)(OEt)2 → La(OH)(OEt) + OEt⁻", "eV": {"ωB97M-V": 3.1, "PBE0-D3(BJ)": 2.92, "r²SCAN-D4": 2.86, "B2GP-PLYP-D3(BJ)": 3.0, "CCSD(T)": 3.02}, "agreement": "They agree on its sign, and span 0.24 eV (8% of ωB97M-V's).", "of_which_eV": {"zero-point": -0.12, "spin–orbit": 0.0}, "dissociation_energy_of_La(OH)(OEt)2⁻_into_these_in_ωB97M-V_eV": 3.4}, {"ion pair": "e⁻ + La(OH)(OEt)2 → La(OH)(OEt)⁺ + OEt⁻ + e⁻", "eV": {"ωB97M-V": 7.86, "PBE0-D3(BJ)": 7.78, "r²SCAN-D4": 7.69, "B2GP-PLYP-D3(BJ)": 7.87, "CCSD(T)": 7.87}, "agreement": "They agree on its sign, and span 0.18 eV (2% of ωB97M-V's).", "of_which_eV": {"zero-point": -0.09, "spin–orbit": 0.01}}]}], "notes": ["In ωB97M-V the lowest dissociative ionisation here is e⁻ + La(OH)(OEt)2 → La(OH)(OEt)⁺ + OEt + 2 e⁻, at 9.41 eV. It's the lowest in the other methods too.", "In ωB97M-V the lowest dissociative attachment here is e⁻ + La(OH)(OEt)2 → La(OH)(OEt) + OEt⁻, at 3.10 eV. It's the lowest in the other methods too."]}, "structures": [{"species": "La(OH)(OEt)2", "spin": "singlet", "in_ωB97X-D3(BJ)": {"parts": [{"part": "La", "count": 1, "Hirshfeld_charge_e": 1.05}, {"part": "OH", "count": 1, "distances_Å": {"La–O": 2.195}, "Hirshfeld_charge_e": -0.36}, {"part": "OEt", "count": 2, "distances_Å": {"La–O": 2.187}, "Hirshfeld_charge_e": -0.34}], "angles_degrees": {"O–La–O": [113, 117]}, "zero_point_energy_eV": 4.119, "atoms_Å": "La 0.000 0.000 0.000; O -1.763 1.151 -0.620; H -2.476 1.753 -0.828; C 3.775 1.797 -0.184; C 3.134 1.031 -1.336; O 1.890 0.508 -0.976; H 3.135 2.642 0.121; H 3.909 1.138 0.690; H 4.762 2.200 -0.468; H 3.027 1.705 -2.211; H 3.811 0.214 -1.654; C 2.003 0.151 3.694; C 0.597 -0.404 3.488; O 0.228 -0.388 2.141; H 2.289 0.134 4.759; H 2.063 1.193 3.338; H 2.739 -0.444 3.128; H -0.124 0.186 4.088; H 0.551 -1.440 3.880"}}, {"species": "La(OH)(OEt)2⁺", "spin": "doublet", "⟨S²⟩_in_ωB97M-V": 0.75, "starts_relaxed": {"by the learned potential": 38, "by DFT": 3}, "in_ωB97X-D3(BJ)": {"parts": [{"part": "La", "count": 1, "Hirshfeld_charge_e": 1.17, "Hirshfeld_spin": 0.01}, {"part": "OH", "count": 1, "distances_Å": {"La–O": 2.119}, "Hirshfeld_charge_e": -0.28, "Hirshfeld_spin": 0.01}, {"part": "OEt", "count": 1, "distances_Å": {"La–O": 2.544}, "Hirshfeld_charge_e": 0.32, "Hirshfeld_spin": 0.97}, {"part": "OEt", "count": 1, "distances_Å": {"La–O": 2.102}, "Hirshfeld_charge_e": -0.21, "Hirshfeld_spin": 0.01}], "angles_degrees": {"O–La–O": [98, 101, 112]}, "zero_point_energy_eV": 4.07, "atoms_Å": "La 0.000 0.000 0.000; O 0.120 2.084 -0.365; H 0.223 3.038 -0.374; C 3.463 0.406 -0.895; C 2.905 -0.552 -1.926; O 1.587 -0.887 -1.780; H 2.906 1.358 -0.905; H 3.407 -0.035 0.113; H 4.518 0.630 -1.110; H 2.994 -0.184 -2.982; H 3.464 -1.516 -2.012; C 2.271 0.900 3.255; C 1.934 -0.526 2.852; O 1.112 -0.556 1.695; H 2.909 0.909 4.152; H 1.356 1.469 3.483; H 2.811 1.421 2.448; H 1.408 -1.047 3.670; H 2.855 -1.099 2.643"}}, {"species": "La(OH)(OEt)2⁻", "spin": "doublet", "⟨S²⟩_in_ωB97M-V": 0.75, "starts_relaxed": {"by the learned potential": 38, "by DFT": 3}, "in_ωB97X-D3(BJ)": {"parts": [{"part": "La", "count": 1, "Hirshfeld_charge_e": 0.27, "Hirshfeld_spin": 0.95}, {"part": "OH", "count": 1, "distances_Å": {"La–O": 2.225}, "Hirshfeld_charge_e": -0.4, "Hirshfeld_spin": 0.01}, {"part": "OEt", "count": 2, "distances_Å": {"La–O": 2.227}, "Hirshfeld_charge_e": -0.43, "Hirshfeld_spin": 0.02}], "angles_degrees": {"O–La–O": [107, 110]}, "zero_point_energy_eV": 4.071, "atoms_Å": "La 0.000 0.000 0.000; O -1.666 1.390 -0.494; H -2.362 2.017 -0.684; C 3.814 1.900 0.103; C 3.104 1.388 -1.153; O 1.904 0.771 -0.859; H 3.178 2.631 0.630; H 4.011 1.067 0.798; H 4.775 2.386 -0.144; H 2.951 2.246 -1.847; H 3.788 0.688 -1.684; C 2.139 0.441 3.669; C 0.670 0.034 3.528; O 0.286 -0.088 2.206; H 2.433 0.535 4.730; H 2.319 1.407 3.168; H 2.790 -0.310 3.191; H 0.042 0.788 4.056; H 0.514 -0.923 4.073"}}], "notes_on_the_results": {"doubts": ["OEt keeps 1 imaginary mode, of up to 64i cm⁻¹, which pushing the atoms that way didn't remove."]}, "run_times": ["ωB97X-D3(BJ) relaxations of a neutral species, with its vibrations, and its single points in four functionals and with spin–orbit coupling, and its ions at that structure, its Hartree–Fock orbitals and its dipole in small fields, in PySCF, 3 runs (11 to 19 atoms): 1,013 to 1,473 s each on 8 vCPUs (AMD EPYC).", "CCSD(T) in a quadruple-zeta basis, in PySCF, 10 runs (17 to 19 atoms): 558 to 11,436 s each on 32 vCPUs (AMD EPYC, Intel Xeon).", "CCSD(T) in a quadruple-zeta basis, in PySCF, with no result as it ran out of memory, 2 runs: 4,763 to 9,177 s each on 32 vCPUs (AMD EPYC).", "CCSD(T) in a quadruple-zeta basis, in PySCF, 2 runs (19 atoms): 13,106 to 14,828 s each on 60 vCPUs (AMD EPYC).", "search over the ions' shapes, conformers and spins, with the learned potential OrbMol-v2, 4 runs (8 to 19 atoms): 66 to 114 s each on 4 vCPUs (AMD EPYC, Intel Xeon).", "ωB97X-D3(BJ) relaxations of a cation, with its vibrations, and its single points in four functionals and with spin–orbit coupling, in PySCF, 3 runs (11 to 19 atoms): 463 to 1,424 s each on 8 vCPUs (AMD EPYC).", "ωB97X-D3(BJ) relaxations of an anion, with its vibrations, and its single points in four functionals and with spin–orbit coupling, in PySCF, 3 runs (11 to 19 atoms): 842 to 1,643 s each on 8 vCPUs (AMD EPYC, Intel Xeon).", "ωB97X-D3(BJ) relaxations of a neutral species, with its vibrations, and its single points in four functionals and with spin–orbit coupling, and its ions at that structure, its Hartree–Fock orbitals and its dipole in small fields, in PySCF, 2 runs (2 to 8 atoms): 21 to 363 s each on 4 vCPUs (AMD EPYC).", "CCSD(T) in a quadruple-zeta basis, in PySCF, 6 runs (2 to 8 atoms): 8 to 244 s each on 4 vCPUs (AMD EPYC).", "ωB97X-D3(BJ) relaxations of a cation, with its vibrations, and its single points in four functionals and with spin–orbit coupling, in PySCF, 2 runs (2 to 8 atoms): 16 to 271 s each on 4 vCPUs (AMD EPYC).", "ωB97X-D3(BJ) relaxations of an anion, with its vibrations, and its single points in four functionals and with spin–orbit coupling, in PySCF, 2 runs (2 to 8 atoms): 16 to 289 s each on 4 vCPUs (AMD EPYC).", "search over shapes, conformers and spins, with the learned potential OrbMol-v2 (11 atoms): 26 s on 4 vCPUs (AMD EPYC).", "CCSD(T) in a quadruple-zeta basis, in PySCF, 6 runs (11 atoms): 193 to 1,645 s each on 16 vCPUs (AMD EPYC, Intel Xeon)."]}